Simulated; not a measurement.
{"material": "amorphous SiO₂/largely crystalline HfO₂ with an oxide layer of 50% Lu and 50% Pa", "family": "dipole layers between amorphous silica and largely crystalline hafnia", "design": {"dopant": "Lu", "codopant": "Pa", "share": 50}, "added_cations_1e14_per_cm2": {"Lu": 3.63, "Pa": 3.63}, "method": "Learned potentials made this structure. NEP89 quenched the two films, and PET-MAD relaxed them, and then, with every mass set to 25 u, melted the middle of the stack at 5000 K, held it at 3200 K for 4.5 ps, cooled it to 1400 K in 9 ps and then to 100 K, and relaxed it. r²SCAN at 500 eV (PAW, Γ point, dipole correction) then relaxed it for up to 12 steps, towards 0.12 eV/Å. Atoms tagged 0 stayed where the potentials put them, and those tagged 2 moved as one body. The undoped stacks' and crystalline oxides' values were calculated beforehand in the DFT code, with the same PAW files. A threshold shift is the vacuum step of a blank, which is the same stack with a layer of HfO₂, less this stack's.", "check_against_measurements": "This method missed its check: for six elements, differences between mean shifts were 0.32 V off, where 0.25 was allowed and predicting no change gives 0.44. That supports a large change's direction, and not its size. The other quantities are unchecked. No measured shift was compared for Lu. No measured shift was compared for Pa.", "limits": "There is no silicon channel, gate metal or fixed charge, and the layer was put at the interface by hand. The potentials have no explicit long-range electrostatics. PET-MAD's energies favour large dipoles more than r²SCAN's do, so it probably exaggerates differences between layers. The slab's free faces can set its gap. The melt's height is fixed by an assumed volume for each oxide, which the added thickness mostly repeats.", "note": "This is one small glass. Its step scatters from glass to glass by 0.6 to 1.2 V, depending on the layer, so only the mean of many is a prediction. A state's shares are as the DFT code divides it among the atoms, and another division would give other shares.", "zero_of_the_shifts": "The blank only adds HfO₂ to HfO₂, which should shift nothing, yet its vacuum step lies 0.26 ± 0.05 V from that of the stack with no layer, for an unknown cause. So the zero of these shifts is unsure by about that much, and those from the blank were mostly more negative than the measured ones.", "threshold_shift_of_all_cells_V": {"mean": 0.011, "standard_error": 0.061, "cells": 128, "mean_from_the_stack_with_no_layer": 0.276}, "r2SCAN": {"vacuum_step_hafnia_less_silica_eV": -1.177, "slab_gap_eV": 2.666, "highest_filled_state_shares": {"O": 0.9, "Si": 0.0, "Hf": 0.02, "Lu": 0.03, "Pa": 0.05}, "lowest_empty_state_shares": {"O": 0.09, "Si": 0.0, "Hf": 0.0, "Lu": 0.0, "Pa": 0.91}, "threshold_shift_V": 0.429, "largest_force_left_eV_per_angstrom": 1.176, "dopants": {"Lu": {"effective_coordination_number": 5.43, "oxygen_bond_angstrom": 2.229, "share_of_its_oxygens_on_Si": 0.47, "share_of_its_oxygens_on_Hf": 0.47}, "Pa": {"effective_coordination_number": 4.93, "oxygen_bond_angstrom": 2.162, "share_of_its_oxygens_on_Si": 0.29, "share_of_its_oxygens_on_Hf": 0.57}}, "Si_O_Si_bridges": 41, "oxygens_on_one_Si": 14, "O_O_bonds": 0}, "structure_from_the_learned_potentials": {"cell_angstrom": [10.5, 10.5, 29.0], "elements": "O Si Si O Si Si O O O O O O O O Si Si O Si O O Si O Si O O O O O O O O O Si Si Si Si O Si O O O O O O O O O Si Si Si O O Si O Si Si Si O O Si O Si O O O O O O O O Si O O O O Hf O Hf Hf O O Hf O O Hf O O O O O O O O O Hf O O O O Hf Hf O Hf Hf Hf O O Hf O Hf O O Hf Hf Hf O Hf O Hf Hf O Hf O O O O O O O O O O O O Hf O O Hf O O Hf Hf O O Lu O O Pa O Lu O O O Lu Lu O O Pa O O Pa O O Pa O O O O", "tags": "001111010100100111101010100001111000001110011111100001000101111000001001212112212111211222221112121212211222212222211212111111122121111222211212111111111111111111111111", "positions_angstrom": [[3.792, 8.636, 7.671], [7.759, 6.128, 5.938], [8.604, 1.098, 8.748], [5.6, 7.597, 12.725], [10.314, 8.865, 8.881], [4.4, 0.44, 11.486], [2.529, 9.743, 5.742], [4.148, 5.182, 9.846], [0.84, 8.974, 7.545], [0.225, 5.608, 11.81], [9.82, 1.981, 8.074], [0.315, 0.647, 6.054], [0.582, 9.058, 10.268], [5.934, 2.507, 5.648], [5.158, 8.145, 8.412], [8.381, 10.44, 14.692], [0.021, 3.118, 10.877], [3.121, 1.235, 9.096], [8.556, 8.796, 14.899], [5.305, 6.587, 8.03], [1.435, 2.49, 11.367], [7.894, 6.068, 7.549], [7.232, 4.973, 12.733], [7.062, 10.428, 5.602], [5.57, 3.056, 10.201], [6.581, 5.103, 5.49], [7.075, 1.338, 7.8], [5.059, 8.904, 5.365], [7.426, 7.683, 5.529], [5.102, 8.239, 10.045], [4.129, 9.523, 12.256], [5.726, 0.468, 10.58], [9.731, 4.507, 11.212], [0.003, 4.905, 6.077], [1.467, 10.311, 6.827], [2.9, 5.617, 5.871], [6.392, 8.9, 7.67], [5.436, 4.038, 5.955], [6.459, 5.304, 11.321], [3.106, 7.341, 11.638], [7.728, 1.697, 9.943], [0.161, 3.307, 5.924], [8.515, 2.015, 5.751], [7.698, 6.224, 13.718], [4.298, 1.633, 12.515], [9.137, 10.074, 8.75], [2.393, 2.412, 10.008], [0.541, 0.813, 13.721], [6.043, 1.656, 9.482], [7.073, 1.446, 6.182], [10.377, 5.223, 7.676], [4.625, 1.343, 8.379], [3.629, 8.592, 6.035], [8.952, 5.009, 9.855], [6.535, 8.962, 6.031], [9.963, 1.967, 6.454], [4.356, 5.309, 8.295], [2.064, 3.347, 12.55], [9.2, 5.596, 5.356], [5.139, 4.453, 10.901], [3.198, 0.147, 10.349], [4.562, 8.042, 11.576], [9.588, 7.423, 8.864], [1.372, 5.433, 5.403], [4.016, 4.548, 5.284], [2.956, 5.472, 7.497], [5.168, 4.098, 7.571], [2.117, 0.875, 7.901], [1.468, 10.025, 14.103], [3.246, 7.139, 5.464], [9.157, 5.873, 8.529], [1.544, 6.496, 19.217], [4.31, 7.213, 23.716], [6.359, 3.502, 17.892], [0.812, 10.027, 23.671], [6.0, 10.063, 19.33], [0.818, 9.086, 20.046], [0.812, 3.407, 22.181], [4.312, 8.659, 22.194], [9.163, 6.04, 18.96], [6.064, 4.822, 21.699], [9.581, 4.234, 19.466], [4.576, 8.649, 19.847], [2.899, 2.204, 17.862], [4.311, 3.406, 22.183], [4.166, 4.543, 12.166], [3.027, 7.743, 17.262], [6.064, 10.072, 21.709], [0.811, 4.773, 23.656], [7.81, 10.026, 23.67], [7.814, 4.774, 23.656], [2.562, 4.821, 21.7], [7.745, 3.724, 20.117], [1.024, 4.111, 17.004], [2.662, 4.93, 19.576], [7.809, 1.969, 23.712], [0.972, 3.7, 20.052], [7.809, 7.214, 23.714], [7.825, 0.763, 19.143], [6.061, 6.069, 23.286], [8.038, 7.483, 18.256], [4.31, 1.967, 23.714], [0.812, 8.661, 22.196], [1.208, 8.15, 18.236], [5.852, 4.521, 19.577], [2.562, 2.292, 21.899], [9.562, 7.546, 21.904], [7.812, 8.66, 22.195], [9.56, 10.073, 21.714], [4.622, 7.258, 18.373], [6.061, 7.546, 21.903], [2.561, 10.073, 21.712], [9.561, 6.068, 23.286], [9.56, 0.825, 23.295], [2.561, 6.068, 23.286], [4.97, 3.674, 15.709], [7.476, 1.886, 17.467], [0.812, 1.969, 23.711], [2.9, 3.79, 16.444], [6.061, 0.822, 23.293], [5.342, 6.722, 15.671], [9.489, 10.127, 19.634], [8.174, 6.588, 16.36], [9.478, 0.33, 13.57], [0.298, 1.129, 19.422], [3.719, 5.048, 17.791], [4.311, 0.702, 19.73], [9.561, 2.294, 21.9], [4.316, 10.025, 23.668], [10.141, 4.945, 14.835], [4.313, 4.772, 23.656], [9.616, 8.819, 18.098], [9.277, 2.966, 17.917], [5.789, 0.701, 17.503], [4.135, 3.248, 13.749], [9.562, 4.821, 21.698], [6.06, 2.293, 21.9], [7.81, 3.408, 22.182], [2.562, 7.547, 21.904], [4.214, 3.475, 20.102], [10.065, 3.283, 15.987], [2.561, 0.824, 23.294], [7.77, 8.776, 20.01], [0.812, 7.213, 23.715], [2.158, 5.538, 12.666], [0.486, 2.023, 14.771], [2.194, 10.064, 17.772], [6.563, 4.918, 15.968], [8.566, 4.171, 12.3], [2.305, 8.363, 15.26], [0.547, 7.643, 16.263], [4.281, 9.349, 15.258], [3.243, 2.058, 15.199], [1.742, 9.093, 11.935], [3.832, 0.639, 16.607], [6.234, 8.582, 17.812], [6.819, 10.372, 14.19], [2.33, 0.915, 19.55], [6.231, 4.101, 13.67], [7.981, 3.389, 15.802], [6.077, 8.417, 14.682], [8.506, 0.798, 16.047], [1.241, 7.429, 13.614], [9.716, 6.889, 14.718], [6.398, 6.083, 18.334], [1.081, 1.027, 12.139], [4.371, 6.05, 19.974], [2.888, 4.753, 14.596]]}, "structure_after_r2SCAN": {"cell_angstrom": [10.5, 10.5, 29.0], "elements": "O Si Si O Si Si O O O O O O O O Si Si O Si O O Si O Si O O O O O O O O O Si Si Si Si O Si O O O O O O O O O Si Si Si O O Si O Si Si Si O O Si O Si O O O O O O O O Si O O O O Hf O Hf Hf O O Hf O O Hf O O O O O O O O O Hf O O O O Hf Hf O Hf Hf Hf O O Hf O Hf O O Hf Hf Hf O Hf O Hf Hf O Hf O O O O O O O O O O O O Hf O O Hf O O Hf Hf O O Lu O O Pa O Lu O O O Lu Lu O O Pa O O Pa O O Pa O O O O", "tags": "001111010100100111101010100001111000001110011111100001000101111000001001212112212111211222221112121212211222212222211212111111122121111222211212111111111111111111111111", "positions_angstrom": [[3.792, 8.636, 7.671], [7.759, 6.128, 5.938], [8.632, 1.082, 8.761], [5.548, 7.405, 12.784], [10.326, 8.841, 8.876], [4.468, 0.237, 11.324], [2.529, 9.743, 5.742], [4.109, 5.109, 9.826], [0.84, 8.974, 7.545], [0.097, 5.463, 12.065], [9.82, 1.981, 8.074], [0.315, 0.647, 6.054], [0.599, 8.956, 10.264], [5.934, 2.507, 5.648], [5.158, 8.145, 8.412], [8.455, 10.096, 14.483], [0.128, 3.156, 10.743], [3.15, 1.19, 9.065], [8.881, 8.503, 14.45], [5.305, 6.587, 8.03], [1.468, 2.415, 11.257], [7.894, 6.068, 7.549], [7.239, 4.761, 12.555], [7.062, 10.428, 5.602], [5.555, 2.945, 10.16], [6.581, 5.103, 5.49], [7.075, 1.338, 7.8], [5.059, 8.904, 5.365], [7.426, 7.683, 5.529], [5.184, 8.155, 10.05], [4.161, 9.369, 12.15], [5.796, 0.296, 10.421], [9.729, 4.406, 11.206], [0.003, 4.905, 6.077], [1.467, 10.311, 6.827], [2.9, 5.617, 5.871], [6.392, 8.9, 7.67], [5.436, 4.038, 5.955], [6.467, 5.18, 11.179], [3.167, 7.157, 11.51], [7.752, 1.686, 9.938], [0.161, 3.307, 5.924], [8.515, 2.015, 5.751], [7.744, 6.039, 13.417], [4.404, 1.439, 12.347], [9.168, 10.066, 8.763], [2.463, 2.374, 9.955], [0.412, 0.681, 13.455], [6.07, 1.579, 9.409], [7.073, 1.446, 6.182], [10.377, 5.223, 7.676], [4.625, 1.343, 8.379], [3.629, 8.592, 6.035], [9.01, 5.055, 9.888], [6.535, 8.962, 6.031], [9.963, 1.967, 6.454], [4.356, 5.309, 8.295], [2.126, 3.221, 12.456], [9.2, 5.596, 5.356], [5.132, 4.346, 10.813], [3.228, 0.042, 10.248], [4.612, 7.874, 11.559], [9.565, 7.426, 8.831], [1.372, 5.433, 5.403], [4.016, 4.548, 5.284], [2.956, 5.472, 7.497], [5.168, 4.098, 7.571], [2.117, 0.875, 7.901], [1.276, 9.872, 13.894], [3.246, 7.139, 5.464], [9.157, 5.873, 8.529], [1.241, 5.396, 19.111], [4.436, 6.525, 23.345], [6.413, 2.971, 17.588], [0.939, 9.339, 23.3], [6.049, 9.46, 18.955], [0.885, 8.332, 19.606], [0.938, 2.719, 21.81], [4.439, 7.971, 21.823], [9.396, 5.585, 18.283], [6.19, 4.134, 21.328], [9.847, 3.863, 19.146], [4.73, 7.99, 19.576], [2.929, 1.907, 17.645], [4.438, 2.718, 21.812], [4.22, 4.434, 12.121], [2.778, 7.22, 17.362], [6.19, 9.384, 21.338], [0.938, 4.085, 23.285], [7.936, 9.338, 23.299], [7.94, 4.086, 23.285], [2.688, 4.133, 21.329], [7.948, 3.293, 19.739], [1.021, 3.792, 16.87], [2.784, 4.032, 19.219], [7.936, 1.281, 23.341], [1.094, 2.834, 19.718], [7.936, 6.526, 23.344], [7.872, 0.173, 18.93], [6.187, 5.381, 22.915], [8.006, 6.948, 17.857], [4.436, 1.279, 23.343], [0.938, 7.973, 21.825], [0.888, 6.99, 18.069], [5.998, 3.97, 19.285], [2.689, 1.604, 21.528], [9.688, 6.858, 21.533], [7.938, 7.972, 21.824], [9.687, 9.385, 21.343], [4.575, 6.62, 18.087], [6.187, 6.858, 21.532], [2.687, 9.385, 21.341], [9.687, 5.38, 22.915], [9.686, 0.137, 22.924], [2.688, 5.38, 22.915], [4.96, 3.145, 15.493], [7.631, 1.386, 17.276], [0.938, 1.281, 23.34], [2.83, 3.424, 16.147], [6.187, 0.134, 22.922], [5.241, 6.204, 15.586], [9.508, 9.475, 19.274], [7.873, 6.441, 15.903], [9.31, 0.308, 13.282], [0.308, 0.412, 18.908], [3.774, 4.616, 17.466], [4.266, -0.021, 19.058], [9.687, 1.606, 21.529], [4.442, 9.337, 23.297], [9.909, 4.655, 14.82], [4.439, 4.085, 23.285], [9.572, 8.259, 17.712], [9.386, 2.482, 17.724], [5.995, 0.188, 17.157], [4.134, 2.981, 13.55], [9.689, 4.133, 21.328], [6.186, 1.605, 21.529], [7.937, 2.72, 21.81], [2.688, 6.859, 21.533], [4.411, 2.809, 19.741], [10.035, 2.957, 15.818], [2.688, 0.136, 22.923], [7.811, 8.134, 19.641], [0.938, 6.525, 23.344], [2.28, 5.43, 12.63], [0.47, 1.89, 14.499], [2.205, 9.791, 17.07], [6.55, 4.412, 15.782], [8.52, 3.874, 12.13], [2.127, 8.428, 15.439], [0.51, 7.013, 15.986], [4.262, 8.912, 15.229], [3.138, 1.742, 14.898], [1.814, 8.902, 11.913], [4.025, 0.443, 16.316], [6.179, 8.045, 17.405], [6.822, 9.908, 14.303], [2.289, 0.225, 19.055], [6.264, 3.89, 13.539], [7.974, 2.878, 15.6], [6.13, 7.94, 14.827], [8.728, 0.323, 15.903], [1.37, 7.317, 13.49], [9.823, 6.578, 14.242], [6.468, 5.532, 18.051], [1.021, 0.956, 11.93], [4.375, 5.393, 19.66], [2.92, 4.54, 14.464]]}, "run_times": ["melt and quench of 2 cells with the learned potential PET-MAD, 64 runs (168 atoms): 2,762 to 5,632 s each on 4 vCPUs (AMD EPYC, Intel Xeon).", "r²SCAN relaxation, 128 runs (168 atoms): 359 to 2,607 s each on 16 vCPUs (AMD EPYC, Intel Xeon).", "HSE06 single point, 4 runs (168 atoms): 468 to 1,078 s each on 16 vCPUs (AMD EPYC, Intel Xeon)."]}